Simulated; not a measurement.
{"formula": "Ba2SiSe4", "space_group": "Ama2", "property": "relaxed structure and formation energy", "method": {"name": "r²SCAN+rVV10", "program": "dft"}, "notes": ["A learned potential took the relaxation's first steps, and DFT finished it. No distortion of lower symmetry was looked for, except any that an order of spins or orbitals brings, so the crystal may be unstable against one.", "The hull is built from a list of measured and predicted phases of these elements, in the same method. Most of those were relaxed by a learned potential and then loosely by DFT, which in a few left the potential's cell as it was.", "A label such as Ba1 counts that element's sites, in the structure's order.", "The formation energy is relative to bcc Ba, diamond Si and trigonal Se.", "The gap in r²SCAN+rVV10 is typically 20 to 30% too narrow, by our tests."], "values": {"formation_energy_eV_per_atom": -1.662, "energy_above_hull_meV_per_atom": 56, "cohesive_energy_eV_per_atom": 4.53, "band_gap_eV": 2.95, "gap_is_direct": false, "least_direct_gap_eV": 3.0, "density_g_per_cm3": 4.66, "volume_Å3_per_atom": 31.5, "magnetic_order": "none", "dimensions_of_bonding": 3, "is_polar": true, "nearest_neighbours_Å": {"Si–Se": 2.28, "Ba–Se": 3.11}, "neighbours": {"Ba1": "8 Se at 3.12 to 3.74 Å", "Ba2": "7 Se at 3.11 to 3.66 Å", "Si": "4 Se (3 at 2.28 and 1 at 2.30 Å) [SiSe₄ tetrahedron, angles 105 to 112°]", "Se1": "1 Si at 2.28 Å and 3 Ba (1 at 3.11 and 2 at 3.12 Å)", "Se2": "1 Si at 2.30 Å and 4 Ba (1 at 3.28, 2 at 3.33 and 1 at 3.44 Å)", "Se3": "1 Si at 2.28 Å and 4 Ba at 3.30 to 3.74 Å"}, "shortest_distances_of_other_pairs_Å": {"Ba–Si": 3.84}, "lowest_mixture_of_other_formulas": [{"formula": "BaSiSe3", "space_group": "C2/m", "share_of_atoms": 0.714, "formation_energy_eV_per_atom": -1.331, "structure_is_from": "Alexandria"}, {"formula": "BaSe", "space_group": "Fm-3m", "share_of_atoms": 0.286, "formation_energy_eV_per_atom": -2.395, "structure_is_from": "the Materials Project"}], "energy_above_that_mixture_meV_per_atom": -26}, "measured": ["Measured on Ba2SiSe4 (monoclinic, P21/m): density 4.9 g/cm³ (calculated from X-ray cell)."], "structure": {"cell": {"a": 10.516, "b": 10.89, "c": 7.701}, "sites": [["Ba", "4a", 0, 0, 0], ["Ba", "4b", 0.25, 0.1855, 0.4419], ["Si", "4b", 0.25, 0.2772, 0.9598], ["Se", "4b", 0.25, 0.0911, 0.823], ["Se", "4b", 0.25, 0.4203, 0.7409], ["Se", "8c", 0.0703, 0.2917, 0.1252]], "relaxed_in": "r²SCAN+rVV10", "before_relaxation": {"source": "a calculated one from the Open Quantum Materials Database", "space_group": "Ama2", "cell": {"a": 10.674, "b": 11.116, "c": 7.789}, "sites": [["Ba", "4a", 0, 0, 0], ["Ba", "4b", 0.25, 0.1836, 0.4369], ["Si", "4b", 0.25, 0.2741, 0.9549], ["Se", "4b", 0.25, 0.0895, 0.8189], ["Se", "4b", 0.25, 0.4177, 0.7374], ["Se", "8c", 0.0717, 0.2866, 0.1213]]}}, "notes_on_the_results": {"notes": ["Through its 8 Se, Ba1 shares faces with 2 Ba, edges with 6 Ba and 2 Si, and corners with 4 Ba and 4 Si. Through its 7 Se, Ba2 shares faces with 2 Ba, edges with 4 Ba and 2 Si, and corners with 6 Ba and 3 Si. Through its 4 Se, Si shares edges with 4 Ba, and corners with 7 Ba.", "The crystal lies 56 meV per atom above another structure of this formula, one from the Materials Project in space group P2_1/m. That structure has a formation energy of −1.718 eV per atom and 30.1 Å³ per atom, and is listed with 14 atoms in its primitive cell. On its own mesh of k-points, that structure's gap is 2.8 eV in r²SCAN+rVV10. The Materials Project or the COD lists a sample in that space group.", "No moments survive from a start with parallel spins.", "The band gap is indirect, from the zone-boundary point k = (0.5, 0.5, 0.5) to the zone-boundary point k = (0, 1, 0). The least direct gap lies at the zone-boundary point k = (0, 1, 0). Here k is in the reciprocal axes of the conventional cell."], "on_the_method": {"known_error": "On compounds with a large volume per atom in our tests, it missed measured formation enthalpies by 0.06 eV per atom and volumes by 1.7% on average. Its competing phases and elements may have used any of our builds. Put on one zero, their energies agreed within 0.13 meV per atom in nine of ten, but about one magnetic run in fifty ended in another state."}}, "run_times": {"relaxation_and_ground_state": ["The learned potential PET-MAD, first guess at the structure, which DFT may not use (14 atoms): 15 s on 4 vCPUs (AMD EPYC).", "r²SCAN+rVV10 single point, 2 runs (14 atoms): 28 s (32 k-points, spin-polarised) and 40 s (96 k-points) on 4 vCPUs (AMD EPYC).", "r²SCAN+rVV10 relaxation (14 atoms, 32 k-points, 5 steps): 13 s on 16 vCPUs (AMD EPYC).", "r²SCAN+rVV10 single point with band energies, 2 runs (14 atoms, 32 k-points): 12 s (bands at 28 k-points) and 20 s (bands at 55 k-points) on 16 vCPUs (AMD EPYC).", "r²SCAN+rVV10 single point with band energies (14 atoms, 32 k-points, bands at 10 k-points): 21 s on 4 vCPUs (AMD EPYC).", "Together these used 19 vCPU-minutes."]}}